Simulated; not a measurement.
{"formula": "Cs2PaI5Cl", "space_group": "I4mm", "property": "lattice thermal conductivity", "of": {"temperature_K": 300}, "method": {"name": "harmonic phonons by finite displacements in r²SCAN+rVV10", "program": "Our DFT code for the forces and phonopy 4.13 for the interpolation, with our own scripts for the force constants and sums", "known_error": "In our tests of r²SCAN, 11 of 136 crystals with a measured structure had an imaginary mode, and in 7 crystals whose lowest mode was at 20i to 73i cm⁻¹, VASP's lay within 9 cm⁻¹ of it."}, "notes": ["Its magnetic state has less symmetry than its space group, as has any distortion that comes with it, which can split modes, and where it makes two kinds of one named point, the softer is listed.", "The vibrations are calculated without spin–orbit coupling, which can shift them with such heavy atoms.", "The remaining notes are on the crystal's structure and ground state.", "Few compounds of Pa have been made, so a missing competing phase is likelier than usual.", "A partly filled 5f shell has several states in r²SCAN, and a calculation can end in one that is up to 0.1 eV per atom above the lowest, with another gap and another ranking of the magnetic orders.", "r²SCAN puts the filled 5f levels of protactinium too high and the empty ones too low, so the real gap may be much wider than r²SCAN's, as it was by 1.5 to 2 eV in our tests of three dioxides.", "With spin–orbit coupling a gap in r²SCAN+rVV10 is usually too narrow, so it needn't be nearer the real one than the gap without.", "r²SCAN+rVV10 can choose the wrong magnetic order, or give one to a crystal that really has none."], "caution": "Some of these results are doubtful; see the notes after them.", "structure": {"cell": {"a": 8.409, "c": 11.375}, "sites": [["Cs", "4b", 0, 0.5, 0], ["Pa", "2a", 0, 0, 0.2431], ["I", "2a", 0, 0, 0.5079], ["I", "8c", 0.255, 0.255, 0.2516], ["Cl", "2a", 0, 0, 0.0143]], "relaxed_in": "r²SCAN+rVV10", "starting_structure": "a calculated one from the Alexandria database"}, "values": {"conductivity_W_per_m_K": null}, "ground_state": {"method": "r²SCAN+rVV10", "program": "our DFT code", "energy_above_hull_meV_per_atom": 10, "magnetic_order": "antiferromagnetic", "kind_of_order_is_decided_in_this_method": false}, "notes_on_the_results": {"notes": ["No conductivity was calculated, since the Boltzmann equation needs every phonon to be real.", "There are imaginary modes at 3 of the 5 wavevectors that were calculated. The lowest calculated mode is 21i cm⁻¹ at Γ. It has 62% of its kinetic energy on I, 19% on Cs and 17% on Cl. Cl moves furthest. So the crystal would probably distort at 0 K, unless zero-point motion prevents it. Heat can make such a structure stable, which harmonic phonons can't show.", "The remaining notes are on the crystal's structure and ground state.", "The ground state's moments on protactinium are the spins alone, without the orbital moments that spin–orbit coupling brings. The real moments on protactinium, and their order, may be quite different, or they may vanish.", "The magnetic order is undecided, since the lowest states are too close to rank with confidence. The spins lie 8.2 Å or more apart and hardly couple, so they would be paramagnetic at all but the lowest temperatures.", "The gap depends on the order: in r²SCAN+rVV10 and on the same k-points, another state, with a net moment of 1.0 μB per formula unit, has a gap that is 0.07 eV narrower."]}, "run_times": {"this_property": ["Our DFT code, r²SCAN+rVV10 single point, 70 runs (spin-polarised): from 2.1 min (18 atoms, 32 k-points) to 16 min (36 atoms, 16 k-points) on 16 vCPUs, summing to 9.0 h.", "Our DFT code, PBEsol+U single point, 4 runs (18 atoms, spin-polarised): from 37 s (8 k-points, light settings) to 77 s (16 k-points) on 4 vCPUs (Intel Xeon), summing to 3.8 min.", "Our DFT code, PBEsol+U search for the lowest filling of the orbitals, 2 runs (18 atoms, 4 k-points, spin-polarised, light settings): 16 to 21 s each on 4 vCPUs (Intel Xeon).", "Our DFT code, PBEsol+U relaxation, 2 runs (18 atoms, spin-polarised): 52 s (72 k-points, 2 steps) and 1.9 min (16 k-points, 7 steps) on 16 vCPUs.", "Our DFT code, PBEsol+U single point with band energies, 5 runs (18 atoms, 72 k-points, spin-polarised): from 34 s (bands at 10 k-points) to 95 s (bands at 40 k-points) on 16 vCPUs, summing to 5.0 min.", "Our DFT code, PBEsol+U DFPT permittivity and Born charges with their ground state (18 atoms, 32 k-points, 144-point k-mesh for the field's response in a reduced basis, spin-polarised): 9.3 min on 32 vCPUs (Intel Xeon).", "phonopy, phonon spectrum and thermal properties from given force constants (9 atoms): 2 s on 4 vCPUs (AMD EPYC).", "phonopy, phonon density of states from given force constants (9 atoms): 2 s on 4 vCPUs (AMD EPYC).", "Together these used 151 vCPU-hours."]}}